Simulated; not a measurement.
{"formula": "Cu2ZnGeSe4", "space_group": "I-42m", "property": "thermal expansion", "method": {"name": "the quasi-harmonic approximation to first order (Grüneisen's relation), by finite displacements in r²SCAN", "program": "The DFT code for the forces and stresses, with our own scripts for the phonons and their sums", "known_error": "In our test of r²SCAN on 24 metals, mostly elements, the mean coefficient near 300 K was typically 10% from the measured one, and nine in ten were within 27%, while along an axis r²SCAN and PBEsol differed by up to 7 × 10⁻⁶/K in seven metals, and by 17 in a layered one."}, "notes": ["The phonons are frozen waves at 3 special wavevectors, in supercells of up to 32 atoms, with the crystal pulled and pushed by up to 0.8%.", "The modes and the stiffness are kept as at 0 K, so above 300 K a real crystal's coefficient usually rises further than these do.", "The full quasi-harmonic approximation, which lets the crystal soften as it swells, is no surer than the first order. Here the full approximation takes each frequency as a straight line in the strain. In our test on seven cubic crystals, a fifth to a third of its rise over the first-order value came from that simplification.", "The listed modes are at the volume of 0 K, and their Grüneisen parameters are for pressure from all sides. A single mode's is less sure than a group's, above all at a low frequency.", "In a metal the axes are much less sure than their mean.", "Left out are defects, melting and other changes of phase, and any anharmonicity beyond the modes' shift with strain.", "A mean coefficient is over the directions, and at one temperature unless a range is named. The bulk moduli are Reuss's bound. Those at 0 and 300 K are the static lattice's at those temperatures' volumes, so they have only the softening that comes from swelling. The modes are grouped by frequency, and their Grüneisen parameters are weighted by heat capacity. Those, the thermal pressures and any compliances are at the volume of 0 K with zero-point motion, and the mean coefficient is the thermal pressure over three times the modulus there.", "Wavevectors q are in the reciprocal axes of the conventional cell.", "The remaining notes are on the crystal's structure and ground state.", "Another structure of this formula, one from our own calculations in space group I-4, lies 5 meV per atom below the crystal.", "r²SCAN puts Cu's and Ag's filled d levels too high, so such a compound's gap is typically 0.6 to 1.1 eV too narrow, and can close."], "structure": {"cell": {"a": 5.58, "c": 11.187}, "sites": [["Cu", "4d", 0, 0.5, 0.25], ["Zn", "2a", 0, 0, 0], ["Ge", "2b", 0, 0, 0.5], ["Se", "8i", 0.2451, 0.2451, 0.3709]], "relaxed_in": "r²SCAN", "starting_structure": "a calculated one from the Materials Project"}, "values": {"mean_linear_expansion_at_300_K_1e-6_per_K": 10.1, "expansion_by_axis_at_300_K_1e-6_per_K": {"a": 8.7, "b": 8.7, "c": 12.8}, "thermal_pressure_by_axis_at_300_K_MPa_per_K": {"a": 2.0, "b": 2.0, "c": 2.1}, "compliances_at_0_K_per_TPa": {"S11 + S12": 12.5, "S13": -7.44, "S33": 19.9}, "mean_linear_expansion_by_temperature_1e-6_per_K": {"100 K": 5.7, "200 K": 9.2, "300 K": 10.1, "400 K": 10.4, "500 K": 10.6, "700 K": 10.8, "1000 K": 10.9, "1300 K": 11.0}, "mean_linear_expansion_from_300_to_1000_K_1e-6_per_K": 10.7, "fully_quasi_harmonic_expansion_at_300_K_1e-6_per_K": 10.7, "electrons_part_of_expansion_1e-6_per_K": 0.1, "mean_gruneisen_parameter_at_300_K": 1.12, "mean_frequency_by_third_of_the_modes_cm-1": {"lowest": 68, "middle": 162, "highest": 222}, "gruneisen_parameter_by_third_of_the_modes": {"lowest": -0.2, "middle": 1.8, "highest": 1.9}, "part_of_mean_expansion_by_third_of_the_modes_1e-6_per_K": {"lowest": -0.8, "middle": 5.4, "highest": 5.3}, "thermal_pressure_at_300_K_MPa_per_K": 2.0, "zero_point_swelling_percent_of_volume": 0.47, "volume_at_300_K_Å3_per_atom": 22.0, "density_at_300_K_g_per_cm3": 5.48, "static_bulk_modulus_GPa": 68, "bulk_modulus_at_0_K_GPa": 67, "bulk_modulus_at_300_K_GPa": 65, "heat_capacity_at_constant_pressure_at_300_K_J_per_K_mol_atoms": 24.0, "specific_heat_at_300_K_J_per_g_K": 0.33, "calculated_wavevectors": [{"at": "q = (0, 0, 1/2)", "percent_of_zone": 25.0, "modes_as_cm-1_and_gruneisen_parameter": [[37, 0.1], [37, 0.1], [59, 1.6], [63, -1.1], [63, -1.1], [66, -0.3], [86, -0.3], [87, -0.2], [87, -0.2], [146, 1.9], [161, 2.0], [161, 2.0], [183, 1.67], [186, 1.7], [189, 1.75], [190, 2.36], [190, 2.36], [195, 2.39], [195, 2.39], [211, 1.94], [212, 2.07], [246, 1.42], [246, 1.42], [272, 1.27]]}, {"at": "q = (1/2, 0, 0)", "percent_of_zone": 50.0, "modes_as_cm-1_and_gruneisen_parameter": [[55, -0.9], [57, -0.4], [61, -0.4], [62, -0.3], [79, 0.4], [87, 0.3], [91, 0.1], [93, 0.4], [113, 1.5], [135, 1.4], [137, 1.6], [154, 2.2], [176, 1.69], [182, 2.08], [189, 2.18], [194, 2.17], [198, 2.28], [199, 1.98], [204, 2.03], [204, 2.15], [208, 2.09], [248, 1.46], [254, 1.38], [259, 1.32]]}, {"at": "q = (1/2, 1/2, 1/2)", "percent_of_zone": 25.0, "modes_as_cm-1_and_gruneisen_parameter": [[49, -1.4], [53, -1.0], [60, -0.8], [60, -0.8], [66, -0.3], [71, 0.2], [71, 0.2], [78, 0.0], [142, 1.4], [142, 1.4], [144, 1.7], [147, 1.8], [187, 1.99], [188, 2.13], [188, 2.13], [189, 2.53], [191, 1.85], [193, 2.43], [206, 2.01], [206, 2.01], [217, 1.82], [248, 1.41], [248, 1.41], [264, 1.37]]}]}, "measured": ["Measured: density 5.549 g/cm³ (stannite, 300 K, X-ray).", "Measured: density 5.48 g/cm³ (stannite, pycnometry).", "Measured: density 5.52 g/cm³ (stannite, X-ray).", "Measured: volume 21.73 Å³/atom (diffraction)."], "ground_state": {"method": "r²SCAN", "program": "dft", "energy_above_hull_meV_per_atom": 8, "magnetic_order": "none"}, "notes_on_the_results": {"notes": ["As a check, a set that samples the zone more coarsely (2 special wavevectors, in supercells of up to 16 atoms) gives a mean coefficient of 9.9 × 10⁻⁶/K and a mean Grüneisen parameter of 1.10, both at 300 K. Along an axis the two sets' coefficients differ by up to 0.3 × 10⁻⁶/K. Both sets were chosen by the learned potentials PET-OMAD and PET-MAD, which give 7.7 and 8.8 × 10⁻⁶/K for the mean coefficient at 300 K, on structures that the potentials relaxed and DFT didn't.", "In the coarser set of wavevectors, the Grüneisen parameters of the groups of modes differ by up to 0.12, and their mean frequencies by up to 3%.", "Modes with a negative Grüneisen parameter cancel 10% of what the rest adds to the mean coefficient. In the coarser set that share is 11%.", "In DFT the crystal has no imaginary mode at the wavevectors that were calculated for these numbers, near the volume that zero-point motion gives it. The electrons are smeared by 0.25 eV, which can hide an instability that comes from states near the Fermi level. The crystal is stable throughout the zone in the learned potentials PET-OMAD, PET-MAD and PET-OMat, on structures that the potentials relaxed and DFT didn't.", "A separate calculation of its harmonic spectrum, by frozen waves, found no imaginary mode at its own wavevectors."]}, "run_times": {"this_property": ["The learned potential PET-OMAD, relaxation, and quasi-harmonic phonons in supercells (8-atom unit cell): 67 s on 4 vCPUs (Intel Xeon).", "The learned potential PET-MAD, relaxation, and quasi-harmonic phonons in supercells (8-atom unit cell): 98 s on 4 vCPUs (Intel Xeon).", "The learned potential PET-OMat, relaxation, and quasi-harmonic phonons in supercells (8-atom unit cell): 2.8 min on 4 vCPUs (AMD EPYC).", "r²SCAN single point (8 atoms, 600 k-points): 29 s on 4 vCPUs (AMD EPYC).", "r²SCAN single point, 13 runs (8 atoms, 600 k-points): 37 to 47 s each on 4 vCPUs (AMD EPYC), summing to 9.4 min.", "r²SCAN single point, 124 runs: from 17 s (16 atoms, 72 k-points) to 57 s (32 atoms, 48 k-points) on 16 vCPUs (AMD EPYC), summing to 71 min.", "Together these used 20 vCPU-hours."]}}